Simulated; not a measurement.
{"material": "amorphous As₁₃Te₈₇", "nominal_atomic_percent": {"As": 13.0, "Te": 87.0}, "how_its_cells_were_made": "A learned potential (a NEP) cooled 6 melts of about 100 atoms (starting temperature 1200 K) at 0.7 to 2.1 K/ps, under 0.3 GPa, and another, PET-MAD, annealed them. VASP, in r²SCAN+rVV10 without spin, then relaxed each glass's atoms and volume at 0 K. The melts were cooled under a load, which was chosen to bring six trial glasses near their measured densities. So fast a quench leaves more disorder than a real glass has, and the composition may really crystallise or unmix.", "cell": "Number 6 of 6. One cell's values scatter about the glass's.", "atoms_in_the_cell": {"As": 12, "Te": 85}, "structure": {"method": "A learned potential's quench, last relaxed in r²SCAN+rVV10 by our DFT code.", "cubic_cell_side_angstrom": 15.019, "positions_angstrom": {"As": [[2.59, 14.49, 6.86], [13.21, 4.71, 11.51], [3.3, 14.38, 14.81], [11.02, 6.85, 11.87], [3.98, 6.26, 10.07], [10.89, 2.86, 14.34], [5.7, 12.31, 14.23], [4.22, 3.63, 12.79], [13.98, 12.57, 9.05], [5.58, 6.01, 3.18], [2.45, 1.99, 12.09], [8.6, 5.02, 11.01]], "Te": [[12.2, 14.14, 13.93], [13.43, 12.5, 2.7], [11.69, 3.64, 4.13], [8.53, 7.12, 0.34], [3.55, 3.52, 0.33], [3.54, 2.33, 9.64], [5.36, 10.58, 1.16], [6.87, 3.61, 9.59], [3.99, 14.85, 12.31], [7.36, 5.26, 7.4], [7.93, 4.15, 13.36], [12.27, 9.67, 6.14], [1.28, 1.09, 8.58], [14.37, 9.89, 3.32], [6.98, 3.81, 2.64], [0.58, 13.98, 3.6], [2.52, 10.24, 13.82], [6.36, 0.58, 4.58], [9.44, 4.94, 2.2], [14.54, 6.75, 4.49], [12.65, 10.24, 9.08], [8.43, 0.95, 1.5], [3.7, 8.85, 9.78], [8.0, 1.42, 12.42], [8.29, 12.01, 14.2], [12.21, 10.66, 12.06], [14.91, 13.43, 6.31], [0.36, 3.76, 10.5], [1.08, 9.21, 6.79], [12.9, 1.34, 0.32], [6.49, 0.69, 14.6], [3.72, 8.68, 3.4], [10.02, 13.67, 1.38], [4.63, 4.35, 5.88], [13.66, 8.87, 0.76], [2.06, 7.88, 1.23], [1.67, 1.5, 0.13], [11.56, 2.62, 11.81], [12.43, 5.1, 8.03], [9.74, 0.05, 5.31], [3.24, 12.34, 8.18], [6.05, 9.48, 5.51], [12.08, 14.12, 10.0], [14.22, 2.9, 3.21], [9.58, 9.15, 6.74], [0.37, 2.4, 5.8], [8.42, 11.14, 5.04], [11.21, 12.64, 5.68], [2.9, 3.31, 3.86], [8.91, 3.25, 6.04], [7.2, 7.31, 11.38], [5.79, 6.89, 0.6], [7.55, 7.18, 4.48], [2.26, 11.17, 3.94], [6.02, 13.53, 8.56], [11.88, 6.5, 3.93], [10.7, 2.94, 8.15], [14.22, 15.02, 11.97], [5.06, 10.72, 12.17], [1.95, 5.47, 8.32], [13.3, 0.79, 6.76], [0.77, 5.61, 2.26], [3.92, 0.73, 3.32], [3.0, 6.94, 6.11], [10.16, 12.55, 8.45], [12.04, 5.1, 0.13], [14.46, 4.86, 13.8], [2.98, 5.96, 12.42], [8.7, 14.92, 8.6], [11.24, 10.26, 0.58], [13.25, 8.14, 12.6], [8.63, 13.37, 11.8], [9.31, 9.16, 2.26], [9.63, 9.12, 11.72], [10.97, 7.15, 9.24], [0.41, 12.61, 11.26], [1.32, 9.16, 11.33], [5.24, 0.88, 7.17], [6.73, 8.36, 8.82], [6.07, 12.71, 2.87], [11.5, 0.45, 3.1], [0.03, 7.53, 8.74], [1.31, 12.62, 14.65], [4.54, 12.23, 5.32], [7.32, 11.22, 10.33]]}}, "density": {"method": "The volume that VASP's r²SCAN+rVV10 gave after the learned potential's quench.", "known_error": "It was about 4% under the measured density in 32 chalcogenide glasses and films.", "g_per_cm3": 5.76}, "thermal_conductivity": {"method": "Calculated by the harmonic theory of Allen and Feldman, in r²SCAN+rVV10 without spin, by our plane-wave PAW DFT code. That relaxed the cell's atoms again at its volume, to 0.003 eV/Å, and found its force constants by perturbation theory, at 300 eV and Γ. They were interpolated to 4×4×4 wavevectors. The long-ranged forces of the Born charges are left out in this cell, and the levels there are smeared by 0.05 eV. A mode's diffusivity sums its couplings to the others by the heat flux, and we gave that sum's delta function a Gaussian's standard deviation of 0.27 meV, which is four spacings of the lower half of the modes. The modes have Bose–Einstein statistics, and the structure is frozen at every temperature. Anharmonicity, the long free paths of sound waves, any electrons' heat and a film's interfaces are left out.", "known_error": "It usually reads low, and it failed its check on changes. For about 35 chalcogenide glasses and films at room temperature, it gave a median of about 0.75 of the measured value, and 0.6 to 1.15 for eight in ten. Most bulk selenides read about 0.7, as did Ge₂Sb₂Te₅, the best-measured film, while one laboratory's films and two Te-rich glasses mostly read high. It followed the changes among bulk Ge–Ga–Se glasses, but among like tellurides it did worse than assuming none. Other temperatures are unchecked, and many such glasses soften or crystallise below 600 K.", "at_300_k_w_per_m_k": 0.145, "along_x_y_and_z_at_300_k_w_per_m_k": [0.149, 0.143, 0.144], "by_temperature_w_per_m_k": {"100 K": 0.138, "150 K": 0.143, "200 K": 0.144, "250 K": 0.145, "300 K": 0.145, "400 K": 0.146, "500 K": 0.146, "600 K": 0.146}, "notes_on_the_results": {"cautions": ["Its response to a field was very uneven, or off by over 10% by the program's estimate, so it was run again without the field."]}}, "notes_on_the_results": {"remarks": ["1 of the 6 melts showed Bragg peaks at first, and ended amorphous only when cooled again, faster."]}, "run_times": ["r²SCAN+rVV10 relaxation, perturbation theory with a field and Allen–Feldman sums in our DFT code (97 atoms): 6,158 s on 16 vCPUs (AMD EPYC).", "r²SCAN+rVV10 relaxation, perturbation theory and Allen–Feldman sums in our DFT code (97 atoms): 3,593 s on 16 vCPUs (AMD EPYC)."]}